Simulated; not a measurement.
{"formula": "Ca6GaSb2", "space_group": "P-62m", "property": "magnetic moments under pressure", "method": {"name": "r²SCAN+rVV10, from cells of slightly less and more volume with the shape and atoms relaxed, at 0 K", "program": "dft", "known_error": "In our tests of r²SCAN on three strongly magnetic metals, the net moment's fall with pressure was within 12% of the measured one in two of them, but three times too small in YFe₂, and in 29 crystals whose d ln m/d ln V was 1 or more, another meta-GGA found no magnetic order in half, and typically differed by a factor of two in the rest."}, "notes": ["The values leave out spin–orbit coupling."], "caution": "The crystal's structure or ground state is in some doubt; see the notes after the results.", "structure": {"cell": {"a": 8.19, "c": 4.722}, "sites": [["Ca", "3f", 0.4077, 0, 0], ["Ca", "3g", 0.7527, 0, 0.5], ["Ga", "1a", 0, 0, 0], ["Sb", "2d", "1/3", "2/3", 0.5]], "relaxed_in": "r²SCAN+rVV10", "starting_structure": "a calculated one from the Alexandria database"}, "values": {"log_moment_slope_with_log_volume": -0.01, "hydrostatic_bulk_modulus_GPa": 37.8}, "ground_state": {"method": "r²SCAN+rVV10", "program": "dft", "energy_above_hull_meV_per_atom": 22, "magnetic_order": "ferromagnetic", "kind_of_order_is_decided_in_this_method": false}, "notes_on_the_results": {"notes": ["With 2% less and more volume (steps of 0.02 in ln V), and the shape and atoms relaxed, in the same magnetic order, the pressure changes by +0.79 and −0.73 GPa, which is a bulk modulus of 37.8 GPa. Each 1% of volume changes a by 0.31% and c by 0.37%.", "The integral of the spin density's size, which is 0.16 μB per atom, changes by +0.01% when squeezed and by −0.04% when stretched, so d ln m/d ln V is −0.01. The net moment changes by −0.001 and +0.001 μB per formula unit.", "The remaining notes are on the crystal's structure and ground state.", "DFT often gives a metal weak moments that the real one lacks, so this one's may not be real."]}, "run_times": {"this_property": ["r²SCAN+rVV10 relaxation in a fixed cell, 5 runs (9 atoms, 396 k-points, spin-polarised): from 21 s (1 step) to 38 s (2 steps) on 16 vCPUs, summing to 2.4 min."]}}